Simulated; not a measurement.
{"formula": "LaY4Sb5", "space_group": "Immm", "property": "orbital make-up of the electronic states", "method": {"name": "r²SCAN+rVV10, with Löwdin's projections of the states", "program": "our DFT code", "known_error": "In our tests on 61 crystals, our DFT code and VASP agreed within 0.05 eV on a centre and 1 point on a share nine times in ten, but another choice of orbitals often changes a share by 10 to 60% of itself, and typically moves a centre by 0.1 eV, or by 0.3 for an early metal's d and 0.7 for a metal's p."}, "notes": ["Our DFT code projects the states on free atoms' orbitals, made orthogonal by Löwdin's method, and our own script averages over energy, so counts and shares are approximate.", "A shell's centre is the mean energy of the middle 80% of its filled states, over all its element's atoms, and its marks are the means around their 10% and 90% points. Its count includes its share of the bonds, so a formally empty shell has one too.", "Energies are from the Fermi level, and states are counted down to −12 eV, or −17 for La 5d, Y 4d, Sb 5s and Sb 5p. A shell may have gaps between its marks, so its centre is a mean and needn't be a level. Weight in a distant band can pull a mark far out, and the centre too.", "Densities of states are of both spins, and are converged to about 5%, except beside narrow peaks and in dips. Those at the Fermi level are averaged over about 0.1 eV, so beside a steep edge they take in its tail.", "The rest of the states lies in shells that aren't named, such as most elements' outer s, or in no orbital, as between the atoms. Most metals' empty p shells aren't projected on, so their neighbours' counts and shares take in part of that weight.", "The d shells of La and Y are wide enough to take in part of the neighbours' states, so their weight in the filled states and at the Fermi level can be too high.", "The f shell of La is empty in the free atom, so its count is mixed in from other states, and its weight in the filled states and at the Fermi level depends much on the projection.", "These states are calculated without spin–orbit coupling, which would split Sb 5p."], "structure": {"cell": {"a": 4.42, "b": 6.263, "c": 22.107}, "sites": [["La", "2a", 0, 0, 0], ["Y", "4i", 0, 0, 0.2026], ["Y", "4i", 0, 0, 0.3993], ["Sb", "2d", 0.5, 0, 0.5], ["Sb", "4j", 0.5, 0, 0.1051], ["Sb", "4j", 0.5, 0, 0.3007]], "relaxed_in": "r²SCAN+rVV10", "starting_structure": "a calculated one from the Alexandria database"}, "values": {"filled_shells": {"La 5d": {"electrons_per_atom": 2.1, "centre_eV": null, "lower_mark_eV": null, "upper_mark_eV": -1.1}, "La 4f": {"electrons_per_atom": 0.2, "centre_eV": -1.43, "lower_mark_eV": -4.2, "upper_mark_eV": -0.5}, "Y 4d": {"electrons_per_atom": 1.9, "centre_eV": null, "lower_mark_eV": null, "upper_mark_eV": -1.1}, "Sb 5s": {"electrons_per_atom": 1.5, "centre_eV": -8.96, "lower_mark_eV": -9.5, "upper_mark_eV": -8.3}, "Sb 5p": {"electrons_per_atom": 3.9, "centre_eV": -2.12, "lower_mark_eV": -3.4, "upper_mark_eV": -1.0}}, "states_at_the_fermi_level_per_eV_per_atom": 0.11, "mean_states_per_eV_per_atom_in_ranges_from_the_fermi_level": {"−1.5 to 0 eV": 0.47, "−0.3 to 0 eV": 0.098, "0 to 0.3 eV": 0.12, "0 to 1.5 eV": 0.29}, "shares_at_the_fermi_level_percent": {"Y 4d": 43, "Sb 5p": 39, "La 5d": 13, "La 4f": 3, "the rest": 3}, "states_at_the_fermi_level_per_eV_per_atom_of_its_element": {"La 5d": 0.14, "La 4f": 0.029, "Y 4d": 0.11, "Sb 5s": 0.0, "Sb 5p": 0.084}}, "ground_state": {"method": "r²SCAN+rVV10", "program": "our DFT code", "energy_above_hull_meV_per_atom": 13, "magnetic_order": "none"}, "notes_on_the_results": {"notes": ["Part of La 5d lies far down, among the s bands, which pull its lower mark down to −7.8 eV, and can pull its centre too, which comes out at −2.55 eV, so neither is given as a value.", "Part of Y 4d lies far down, among the s bands, which pull its lower mark down to −7.4 eV, and can pull its centre too, which comes out at −2.40 eV, so neither is given as a value.", "Within 1.5 eV of the Fermi level the density of states, per eV and atom and averaged over about 0.1 eV, is highest (1.27) at the lower end of that range. Within 1.5 eV of the Fermi level it is lowest (0.098) at −0.15 eV."]}, "run_times": {"this_property": ["Our DFT code, r²SCAN+rVV10 single point with density of states (10 atoms, 8×8×8 k-mesh, 15×15×15 k-mesh for the density of states): 62 s on 16 vCPUs (AMD EPYC)."]}}